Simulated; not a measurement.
{"formula": "Hf3Co7Ni2", "space_group": "R-3m", "property": "Bader charges", "method": {"name": "r²SCAN, with Bader's analysis of the density", "program": "our DFT code", "known_error": "In our tests on over 100 crystals, our DFT code's and VASP's mean charges of an element differed by 0.01 e in the median, and by about 0.3 e at most, in perchlorates, where our DFT code's match a calculation with all the electrons."}, "notes": ["Sites are numbered by element in the order of the structure's list, and are given only where an element's atoms differ by 0.05 e or more.", "A Bader charge is not an oxidation state: in a salt it's usually smaller, and in an alloy it also counts how the atoms share the space.", "Our own script averages the atoms' charges, and gives any maximum of the density on a bond between two like atoms of a non-metal or metalloid to those atoms.", "Electrons between the atoms, as in an electride, count as an atom's unless the density has a maximum there.", "The values leave out spin–orbit coupling.", "The remaining notes are on the crystal's structure and ground state.", "r²SCAN puts the magnetic metals Cr, Fe and Co too low in energy beside many of their compounds, so one that has been made can seem unstable, most of all where that element is among its competing phases.", "r²SCAN can give a metal moments that are too large, or that the real one lacks, and can choose the wrong order."], "values": {"mean_charges_e": {"Hf": 1.56, "Co": -0.51, "Ni": -0.54}, "charges_of_unlike_sites_e": {"Hf1": 1.72, "Hf2": 1.47, "Co1": -0.71, "Co2": -0.48}, "mean_basin_volumes_Å3": {"Hf": 13.6, "Co": 13.0, "Ni": 12.5}}, "structure": {"cell": {"a": 4.716, "c": 24.407}, "sites": [["Hf", "3a", 0, 0, 0], ["Hf", "6c", 0, 0, 0.1374], ["Co", "3b", 0, 0, 0.5], ["Co", "18h", 0.1664, 0.8336, 0.2512], ["Ni", "6c", 0, 0, 0.3333]], "relaxed_in": "r²SCAN", "starting_structure": "a calculated one from the Alexandria database"}, "ground_state": {"method": "r²SCAN", "program": "our DFT code", "energy_above_hull_meV_per_atom": 49, "magnetic_order": "ferromagnetic"}, "run_times": {"this_property": ["Our DFT code, r²SCAN single point with Bader charges (12 atoms, 578 k-points, spin-polarised): 58 s on 16 vCPUs (AMD EPYC)."]}}